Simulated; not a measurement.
{"formula": "Ce4Tm11S22", "space_group": "C2/m", "property": "band gap", "method": {"name": "HSE06, without phonons or spin–orbit coupling", "program": "our DFT code", "known_error": "In our tests HSE06 left no gap in two magnets that are measured to have one of about 1 eV or more."}, "notes": ["The calculation keeps the crystal's symmetry, so it could miss a gap that needs orbitals or charges to order, or atoms to pair.", "The remaining notes are on the crystal's structure and ground state.", "Tm is calculated as trivalent, with its 4f electrons held in the core, so their moment and levels are left out. Its PAW file is pslibrary's, regenerated with an added f projector that was set by agreement with VASP.", "r²SCAN leaves the 4f electron of trivalent Ce at the Fermi level, which can make an insulator a metal. A partly filled 4f shell has several states in r²SCAN, and a calculation can end in one that is up to 0.1 eV per atom above the lowest.", "r²SCAN can give a metal moments that are too large, or that the real one lacks, and can choose the wrong order."], "caution": "The crystal's structure or ground state is in some doubt; see the notes after the results.", "structure": {"cell": {"a": 38.855, "b": 3.922, "c": 11.272, "beta": 91.44}, "sites": [["Ce", "4i", 0.1048, 0, 0.0123], ["Ce", "4i", 0.3671, 0, 0.3492], ["Tm", "2a", 0, 0, 0], ["Tm", "4i", 0.0699, 0, 0.3608], ["Tm", "4i", 0.2027, 0, 0.9416], ["Tm", "4i", 0.2637, 0, 0.3525], ["Tm", "4i", 0.3421, 0, 0.6994], ["Tm", "4i", 0.4619, 0, 0.2698], ["S", "4i", 0.008, 0, 0.2403], ["S", "4i", 0.0872, 0, 0.753], ["S", "4i", 0.1351, 0, 0.4504], ["S", "4i", 0.1691, 0, 0.1514], ["S", "4i", 0.1897, 0, 0.6907], ["S", "4i", 0.255, 0, 0.1197], ["S", "4i", 0.2802, 0, 0.5901], ["S", "4i", 0.3497, 0, 0.092], ["S", "4i", 0.407, 0, 0.7862], ["S", "4i", 0.4442, 0, 0.4927], ["S", "4i", 0.4537, 0, 0.0307]], "relaxed_in": "r²SCAN", "starting_structure": "a calculated one from the Materials Project"}, "values": {"band_gap_eV": 0.0}, "ground_state": {"method": "r²SCAN", "program": "our DFT code", "energy_above_hull_meV_per_atom": 0, "band_gap_eV": 0.0, "magnetic_order_without_the_4f_moments_of_Tm": "antiferromagnetic", "kind_of_order_is_decided_in_this_method": false}, "notes_on_the_results": {"notes": ["The remaining notes are on the crystal's structure and ground state.", "The magnetic order is undecided, since the lowest states are too close to rank with confidence.", "The ground state's Fermi level lies about 0.8 eV above a gap of about 0.9 eV, with 5 electrons between them for every 37 atoms."]}, "run_times": {"this_property": ["Our DFT code, HSE06 single point with band energies, with its SCF unconverged (37 atoms, 10 k-points, bands at 11 k-points, spin-polarised): 3.5 min on 32 vCPUs (AMD EPYC).", "Our DFT code, HSE06 single point with band energies, 2 runs (37 atoms, 10 k-points, bands at 11 k-points, spin-polarised): 85 min to 2.0 h each on 32 vCPUs (AMD EPYC).", "Our DFT code, PBEsol+U single point, with its SCF unconverged (37 atoms, 6 k-points, spin-polarised): 8.4 min on 4 vCPUs (AMD EPYC).", "Our DFT code, PBEsol+U single point (37 atoms, 6 k-points, spin-polarised): 11 min on 16 vCPUs (AMD EPYC).", "Our DFT code, PBEsol+U single point (37 atoms, 6 k-points, spin-polarised): 83 s on 4 vCPUs (AMD EPYC).", "Our DFT code, PBEsol+U search for the lowest filling of the orbitals (37 atoms, 6 k-points, spin-polarised, light settings): 4.5 min on 4 vCPUs (AMD EPYC).", "Together these used 116 vCPU-hours."]}}